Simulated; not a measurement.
{"material": "amorphous Dy₂Zn₂O₅ on GaN", "family": "amorphous insulators on GaN and silicon carbide", "design": {"channel": "GaN", "host": "Zn", "guest": "Dy", "share": 0.5, "nitrogen": 0}, "what": "one periodic stack of amorphous Dy₂Zn₂O₅ and GaN(0001), with two interfaces", "formula": "Dy26Ga120Zn26H18N120O74", "method": "Quenched from the melt with the learned potential PET-MAD, and partly relaxed in r²SCAN (our DFT code) with the channel's inner planes held. The barriers use this stack's line-up, HSE06 edges for the channel, and dielectric-dependent PBE0 edges for the vibrating glass. The channel is two mirrored halves, whose backs are capped with hydrogen and face each other across a gap.", "check_against_measurements": {"summary": "Barriers for holes were compared with 18 photoemission values from three groups, mostly of simple oxides on GaN. A change of insulator within one group's values was 0.63 eV off, against 1.03 eV for predicting no change, but among the metal oxides alone it was hardly better than predicting no change. Barriers for electrons failed the same check (1.6 eV off, no better than no change), and oxynitrides, the interface's own dipole and the other properties are unchecked.", "properties": {"barrier for holes": {"bar": "missed, with an error in a change of 0.63 eV, where 0.5 was allowed and predicting no change gives 1.03", "least_change_taken_as_resolved": "0.65 eV"}}, "failed": {"barrier for electrons": "an error in a change of 1.63 eV, against a bar of 0.50 and 1.60 for predicting no change"}}, "known_limit": "Against 12 measured cases on GaN and SiC, ten of this method's conduction edges were within about 0.8 eV, as often high as low. MgO's was about 3 eV too low, and that of an oxide of Al and Ti 1.5 eV too high. So a change in the barrier for electrons between insulators was no better than predicting none. Where our DFT code holds a lanthanide's 4f shell in the core, it uses pslibrary's PAW files with an added f projector. That projector was set by agreement with VASP, so a repeat in VASP isn't wholly independent.", "caveats": ["The learned potential treated Dy as Y. DFT has Dy with its 4f shell in the core, so the edges leave out any 4f levels.", "By our own rule, a cell is partly crystallised if its cations' strongest Bragg peak is over half a perfect crystal's. Glassy ones have 0.15 to 0.4 of it, and some lie between.", "The hybrid's gaps of these glasses can miss those of real films by about 2 eV either way. Silica's is 9.9 eV against a measured 8.9 (Afanas'ev and Stesmans, 2000), and MgO's barriers on GaN are 2.3 eV for holes and 0.1 for electrons, against a measured 1.2 and 2.8 (Supardan and colleagues, 2019)."], "against_photoemission": "This very pair wasn't compared. In the check's ZnO on GaN, the barrier for holes is 0.71 eV below one group's measured value. This design may miss by another amount.", "quench_ps": 13.8, "partly_crystallised": false, "strongest_bragg_peak_of_the_cations": 0.275, "barriers_ev": {"electrons": 0.327, "holes": 0.882}, "r2scan_gap_at_one_k_point_ev": 2.396, "largest_force_left_ev_angstrom": 0.034, "structure_from_learned_potential": {"lattice_angstrom": [[9.567, 5.524, 0.0], [-9.567, 5.524, 0.0], [0.0, 0.0, 47.458]], "sites_fractional": [["Ga", 0.9981, 0.4966, 0.592], ["Ga", 0.1704, 0.8395, 0.5924], ["Ga", 0.9981, 0.0007, 0.592], ["Ga", 0.1721, 0.34, 0.5915], ["Ga", 0.3341, 0.6679, 0.5838], ["Ga", 0.3335, 0.1747, 0.5918], ["Ga", 0.5098, 0.5091, 0.5908], ["Ga", 0.6679, 0.838, 0.5915], ["Ga", 0.5013, 0.0066, 0.5923], ["Ga", 0.6657, 0.3317, 0.5888], ["Ga", 0.8377, 0.6679, 0.5901], ["Ga", 0.8362, 0.1702, 0.5946], ["N", 0.166, 0.6685, 0.5784], ["N", 0.335, 0.0061, 0.5785], ["N", 0.1651, 0.1697, 0.5781], ["N", 0.34, 0.5043, 0.5767], ["N", 0.4996, 0.8379, 0.5779], ["N", 0.5004, 0.3378, 0.577], ["N", 0.6738, 0.675, 0.577], ["N", 0.8338, 0.0054, 0.5783], ["N", 0.6703, 0.1657, 0.5778], ["N", 0.8346, 0.4998, 0.577], ["N", 0.0043, 0.8359, 0.5778], ["N", 0.0015, 0.3328, 0.5782], ["Ga", 0.1644, 0.6669, 0.5361], ["Ga", 0.3336, 0.0011, 0.5371], ["Ga", 0.1662, 0.1666, 0.537], ["Ga", 0.334, 0.4985, 0.5354], ["Ga", 0.5021, 0.836, 0.5359], ["Ga", 0.4995, 0.3334, 0.5363], ["Ga", 0.6678, 0.668, 0.5363], ["Ga", 0.8341, 0.0018, 0.5372], ["Ga", 0.6681, 0.1661, 0.5368], ["Ga", 0.8335, 0.5001, 0.5362], ["Ga", 0.0006, 0.8341, 0.5367], ["Ga", 0.9993, 0.3322, 0.5371], ["N", 0.0, 0.5, 0.523], ["N", 0.1667, 0.8333, 0.523], ["N", 0.0, 0.0, 0.523], ["N", 0.1667, 0.3333, 0.523], ["N", 0.3333, 0.6667, 0.523], ["N", 0.3333, 0.1667, 0.523], ["N", 0.5, 0.5, 0.523], ["N", 0.6667, 0.8333, 0.523], ["N", 0.5, 0.0, 0.523], ["N", 0.6667, 0.3333, 0.523], ["N", 0.8333, 0.6667, 0.523], ["N", 0.8333, 0.1667, 0.523], ["Ga", 0.0, 0.5, 0.4818], ["Ga", 0.1667, 0.8333, 0.4818], ["Ga", 0.0, 0.0, 0.4818], ["Ga", 0.1667, 0.3333, 0.4818], ["Ga", 0.3333, 0.6667, 0.4818], ["Ga", 0.3333, 0.1667, 0.4818], ["Ga", 0.5, 0.5, 0.4818], ["Ga", 0.6667, 0.8333, 0.4818], ["Ga", 0.5, 0.0, 0.4818], ["Ga", 0.6667, 0.3333, 0.4818], ["Ga", 0.8333, 0.6667, 0.4818], ["Ga", 0.8333, 0.1667, 0.4818], ["N", 0.1667, 0.6667, 0.4683], ["N", 0.3333, 1.0, 0.4683], ["N", 0.1667, 0.1667, 0.4683], ["N", 0.3333, 0.5, 0.4683], ["N", 0.5, 0.8333, 0.4683], ["N", 0.5, 0.3333, 0.4683], ["N", 0.6667, 0.6667, 0.4683], ["N", 0.8333, 1.0, 0.4683], ["N", 0.6667, 0.1667, 0.4683], ["N", 0.8333, 0.5, 0.4683], ["N", 0.0, 0.8333, 0.4683], ["N", 1.0, 0.3333, 0.4683], ["Ga", 0.1667, 0.6667, 0.427], ["Ga", 0.3333, 1.0, 0.427], ["Ga", 0.1667, 0.1667, 0.427], ["Ga", 0.3333, 0.5, 0.427], ["Ga", 0.5, 0.8333, 0.427], ["Ga", 0.5, 0.3333, 0.427], ["Ga", 0.6667, 0.6667, 0.427], ["Ga", 0.8333, 1.0, 0.427], ["Ga", 0.6667, 0.1667, 0.427], ["Ga", 0.8333, 0.5, 0.427], ["Ga", 0.0, 0.8333, 0.427], ["Ga", 1.0, 0.3333, 0.427], ["N", 0.0, 0.5, 0.4135], ["N", 0.1667, 0.8333, 0.4135], ["N", 0.0, 0.0, 0.4135], ["N", 0.1667, 0.3333, 0.4135], ["N", 0.3333, 0.6667, 0.4135], ["N", 0.3333, 0.1667, 0.4135], ["N", 0.5, 0.5, 0.4135], ["N", 0.6667, 0.8333, 0.4135], ["N", 0.5, 0.0, 0.4135], ["N", 0.6667, 0.3333, 0.4135], ["N", 0.8333, 0.6667, 0.4135], ["N", 0.8333, 0.1667, 0.4135], ["Ga", 0.0, 0.5, 0.3723], ["Ga", 0.1667, 0.8333, 0.3723], ["Ga", 0.0, 0.0, 0.3723], ["Ga", 0.1667, 0.3333, 0.3723], ["Ga", 0.3333, 0.6667, 0.3723], ["Ga", 0.3333, 0.1667, 0.3723], ["Ga", 0.5, 0.5, 0.3723], ["Ga", 0.6667, 0.8333, 0.3723], ["Ga", 0.5, 0.0, 0.3723], ["Ga", 0.6667, 0.3333, 0.3723], ["Ga", 0.8333, 0.6667, 0.3723], ["Ga", 0.8333, 0.1667, 0.3723], ["N", 0.1667, 0.6667, 0.3588], ["N", 0.3333, 1.0, 0.3588], ["N", 0.1667, 0.1667, 0.3588], ["N", 0.3333, 0.5, 0.3588], ["N", 0.5, 0.8333, 0.3588], ["N", 0.5, 0.3333, 0.3588], ["N", 0.6667, 0.6667, 0.3588], ["N", 0.8333, 1.0, 0.3588], ["N", 0.6667, 0.1667, 0.3588], ["N", 0.8333, 0.5, 0.3588], ["N", 0.0, 0.8333, 0.3588], ["N", 1.0, 0.3333, 0.3588], ["H", 0.3333, 1.0, 0.3373], ["H", 0.1667, 0.1667, 0.3373], ["H", 0.3333, 0.5, 0.3373], ["H", 0.5, 0.8333, 0.3373], ["H", 0.6667, 0.6667, 0.3373], ["H", 0.6667, 0.1667, 0.3373], ["H", 0.8333, 0.5, 0.3373], ["H", 0.0, 0.8333, 0.3373], ["H", 1.0, 0.3333, 0.3373], ["Ga", 0.9992, 0.4944, 0.0014], ["Ga", 0.1677, 0.8273, 0.9999], ["Ga", 0.9992, 0.9956, 0.9986], ["Ga", 0.1681, 0.3332, 0.9975], ["Ga", 0.3376, 0.6648, 0.9994], ["Ga", 0.3398, 0.1623, 0.9991], ["Ga", 0.5011, 0.4973, 0.9981], ["Ga", 0.6752, 0.8293, 0.0014], ["Ga", 0.5049, 0.9969, 0.9998], ["Ga", 0.67, 0.3341, 0.0021], ["Ga", 0.8342, 0.6603, 0.0014], ["Ga", 0.8361, 0.1652, 0.001], ["N", 0.1685, 0.6629, 0.0134], ["N", 0.3353, 0.9941, 0.0128], ["N", 0.1704, 0.165, 0.0111], ["N", 0.3342, 0.4965, 0.0126], ["N", 0.5053, 0.8311, 0.013], ["N", 0.4994, 0.3312, 0.0133], ["N", 0.6672, 0.6592, 0.0141], ["N", 0.8387, 0.9998, 0.0144], ["N", 0.6674, 0.1644, 0.0139], ["N", 0.8366, 0.4975, 0.0152], ["N", 0.0022, 0.8306, 0.0129], ["N", 0.0041, 0.3308, 0.0138], ["Ga", 0.1672, 0.6663, 0.0546], ["Ga", 0.3337, 0.9994, 0.0544], ["Ga", 0.1672, 0.1669, 0.0534], ["Ga", 0.3333, 0.4991, 0.0539], ["Ga", 0.5005, 0.833, 0.0544], ["Ga", 0.4994, 0.3336, 0.0545], ["Ga", 0.6661, 0.665, 0.0549], ["Ga", 0.8346, 0.0002, 0.055], ["Ga", 0.6667, 0.1661, 0.0549], ["Ga", 0.834, 0.4999, 0.0556], ["Ga", 0.0005, 0.8336, 0.0544], ["Ga", 0.0012, 0.333, 0.0547], ["N", 0.0, 0.5, 0.0682], ["N", 0.1667, 0.8333, 0.0682], ["N", 0.0, 0.0, 0.0682], ["N", 0.1667, 0.3333, 0.0682], ["N", 0.3333, 0.6667, 0.0682], ["N", 0.3333, 0.1667, 0.0682], ["N", 0.5, 0.5, 0.0682], ["N", 0.6667, 0.8333, 0.0682], ["N", 0.5, 0.0, 0.0682], ["N", 0.6667, 0.3333, 0.0682], ["N", 0.8333, 0.6667, 0.0682], ["N", 0.8333, 0.1667, 0.0682], ["Ga", 0.0, 0.5, 0.1095], ["Ga", 0.1667, 0.8333, 0.1095], ["Ga", 0.0, 0.0, 0.1095], ["Ga", 0.1667, 0.3333, 0.1095], ["Ga", 0.3333, 0.6667, 0.1095], ["Ga", 0.3333, 0.1667, 0.1095], ["Ga", 0.5, 0.5, 0.1095], ["Ga", 0.6667, 0.8333, 0.1095], ["Ga", 0.5, 0.0, 0.1095], ["Ga", 0.6667, 0.3333, 0.1095], ["Ga", 0.8333, 0.6667, 0.1095], ["Ga", 0.8333, 0.1667, 0.1095], ["N", 0.1667, 0.6667, 0.1229], ["N", 0.3333, 1.0, 0.1229], ["N", 0.1667, 0.1667, 0.1229], ["N", 0.3333, 0.5, 0.1229], ["N", 0.5, 0.8333, 0.1229], ["N", 0.5, 0.3333, 0.1229], ["N", 0.6667, 0.6667, 0.1229], ["N", 0.8333, 1.0, 0.1229], ["N", 0.6667, 0.1667, 0.1229], ["N", 0.8333, 0.5, 0.1229], ["N", 0.0, 0.8333, 0.1229], ["N", 1.0, 0.3333, 0.1229], ["Ga", 0.1667, 0.6667, 0.1642], ["Ga", 0.3333, 1.0, 0.1642], ["Ga", 0.1667, 0.1667, 0.1642], ["Ga", 0.3333, 0.5, 0.1642], ["Ga", 0.5, 0.8333, 0.1642], ["Ga", 0.5, 0.3333, 0.1642], ["Ga", 0.6667, 0.6667, 0.1642], ["Ga", 0.8333, 1.0, 0.1642], ["Ga", 0.6667, 0.1667, 0.1642], ["Ga", 0.8333, 0.5, 0.1642], ["Ga", 0.0, 0.8333, 0.1642], ["Ga", 1.0, 0.3333, 0.1642], ["N", 0.0, 0.5, 0.1777], ["N", 0.1667, 0.8333, 0.1777], ["N", 0.0, 0.0, 0.1777], ["N", 0.1667, 0.3333, 0.1777], ["N", 0.3333, 0.6667, 0.1777], ["N", 0.3333, 0.1667, 0.1777], ["N", 0.5, 0.5, 0.1777], ["N", 0.6667, 0.8333, 0.1777], ["N", 0.5, 0.0, 0.1777], ["N", 0.6667, 0.3333, 0.1777], ["N", 0.8333, 0.6667, 0.1777], ["N", 0.8333, 0.1667, 0.1777], ["Ga", 0.0, 0.5, 0.2189], ["Ga", 0.1667, 0.8333, 0.2189], ["Ga", 0.0, 0.0, 0.2189], ["Ga", 0.1667, 0.3333, 0.2189], ["Ga", 0.3333, 0.6667, 0.2189], ["Ga", 0.3333, 0.1667, 0.2189], ["Ga", 0.5, 0.5, 0.2189], ["Ga", 0.6667, 0.8333, 0.2189], ["Ga", 0.5, 0.0, 0.2189], ["Ga", 0.6667, 0.3333, 0.2189], ["Ga", 0.8333, 0.6667, 0.2189], ["Ga", 0.8333, 0.1667, 0.2189], ["N", 0.1667, 0.6667, 0.2324], ["N", 0.3333, 1.0, 0.2324], ["N", 0.1667, 0.1667, 0.2324], ["N", 0.3333, 0.5, 0.2324], ["N", 0.5, 0.8333, 0.2324], ["N", 0.5, 0.3333, 0.2324], ["N", 0.6667, 0.6667, 0.2324], ["N", 0.8333, 1.0, 0.2324], ["N", 0.6667, 0.1667, 0.2324], ["N", 0.8333, 0.5, 0.2324], ["N", 0.0, 0.8333, 0.2324], ["N", 1.0, 0.3333, 0.2324], ["H", 0.3333, 1.0, 0.2539], ["H", 0.1667, 0.1667, 0.2539], ["H", 0.3333, 0.5, 0.2539], ["H", 0.5, 0.8333, 0.2539], ["H", 0.6667, 0.6667, 0.2539], ["H", 0.6667, 0.1667, 0.2539], ["H", 0.8333, 0.5, 0.2539], ["H", 0.0, 0.8333, 0.2539], ["H", 1.0, 0.3333, 0.2539], ["Zn", 0.5457, 0.6327, 0.7178], ["O", 0.6451, 0.3242, 0.8563], ["O", 0.2962, 0.3169, 0.9051], ["Zn", 0.6512, 0.2948, 0.7697], ["Zn", 0.2941, 0.9167, 0.8633], ["O", 0.3178, 0.8156, 0.8929], ["O", 0.5579, 0.7501, 0.9181], ["O", 0.8346, 0.1636, 0.9628], ["O", 0.4581, 0.2013, 0.7912], ["O", 0.3309, 0.6639, 0.9608], ["Zn", 0.5204, 0.2906, 0.8255], ["Dy", 0.1494, 0.0356, 0.6601], ["O", 0.6012, 0.986, 0.7379], ["O", 0.8178, 0.1254, 0.9069], ["Dy", 0.7076, 0.1772, 0.8764], ["O", 0.162, 0.3883, 0.8494], ["Dy", 0.4574, 0.0293, 0.7164], ["O", 0.7843, 0.2266, 0.7729], ["Dy", 0.8613, 0.8521, 0.7197], ["O", 0.1618, 0.8058, 0.9594], ["O", 0.2057, 0.3858, 0.6289], ["O", 0.8853, 0.0388, 0.7473], ["O", 0.9905, 0.029, 0.8719], ["Dy", 0.6488, 0.9856, 0.6616], ["O", 0.0397, 0.1077, 0.8147], ["Dy", 0.6841, 0.6597, 0.9344], ["O", 0.8553, 0.4299, 0.733], ["Zn", 0.1402, 0.7997, 0.7449], ["O", 0.6243, 0.945, 0.86], ["O", 0.675, 0.3549, 0.9639], ["Dy", 0.3165, 0.9668, 0.8005], ["O", 0.2831, 0.0519, 0.8426], ["Dy", 0.0473, 0.3464, 0.659], ["O", 0.8285, 0.1871, 0.8358], ["Zn", 0.9695, 0.6478, 0.8187], ["Dy", 0.4849, 0.7943, 0.8249], ["O", 0.8274, 0.6816, 0.8336], ["O", 0.1332, 0.57, 0.6791], ["O", 0.2296, 0.2507, 0.7494], ["Dy", 0.0474, 0.1981, 0.7745], ["O", 0.0748, 0.687, 0.7854], ["O", 0.9499, 0.7424, 0.7408], ["O", 0.7857, 0.9403, 0.686], ["Dy", 0.3323, 0.9428, 0.9293], ["O", 0.6307, 0.5028, 0.9007], ["O", 0.8245, 0.4693, 0.6737], ["Zn", 0.6836, 0.9128, 0.7621], ["O", 0.8407, 0.3997, 0.9058], ["O", 0.5201, 0.1347, 0.9065], ["O", 0.6997, 0.6462, 0.6953], ["Dy", 0.8032, 0.1801, 0.7276], ["O", 0.4063, 0.3443, 0.8471], ["Dy", 0.799, 0.8006, 0.654], ["O", 0.1646, 0.3324, 0.9573], ["O", 0.1961, 0.0028, 0.9084], ["Zn", 0.0125, 0.8996, 0.8909], ["O", 0.2952, 0.9799, 0.7525], ["Zn", 0.7673, 0.2964, 0.6537], ["Zn", 0.4996, 0.8062, 0.8865], ["Dy", 0.9651, 0.3163, 0.9305], ["O", 0.0887, 0.4007, 0.79], ["O", 0.6605, 0.849, 0.6296], ["Zn", 0.4756, 0.178, 0.6511], ["O", 0.7197, 0.8344, 0.9642], ["Zn", 0.8893, 0.5729, 0.7615], ["Zn", 0.3109, 0.664, 0.7002], ["Dy", 0.3728, 0.3971, 0.6582], ["O", 0.8404, 0.6522, 0.6291], ["O", 0.3562, 0.1437, 0.9595], ["O", 0.7156, 0.4866, 0.7819], ["O", 0.3249, 0.1911, 0.6304], ["Dy", 0.1926, 0.1591, 0.9379], ["O", 0.3687, 0.5185, 0.7011], ["Dy", 0.1864, 0.5924, 0.8679], ["Zn", 0.6733, 0.4837, 0.6448], ["Zn", 0.9987, 0.8158, 0.9455], ["O", 0.9087, 0.7253, 0.9073], ["O", 0.9874, 0.482, 0.9621], ["O", 0.5006, 0.0145, 0.6313], ["Zn", 0.1564, 0.6312, 0.9458], ["O", 0.98, 0.9767, 0.63], ["Zn", 0.3651, 0.4877, 0.8372], ["Dy", 0.6873, 0.9752, 0.9395], ["O", 0.5361, 0.5328, 0.6289], ["Dy", 0.8396, 0.9908, 0.8394], ["O", 0.2746, 0.7816, 0.8331], ["O", 0.0159, 0.9871, 0.9596], ["Dy", 0.3472, 0.5193, 0.93], ["O", 0.3375, 0.0366, 0.6787], ["O", 0.5391, 0.25, 0.7342], ["O", 0.8399, 0.1834, 0.6353], ["Dy", 0.4751, 0.3038, 0.8884], ["O", 0.403, 0.6434, 0.8625], ["O", 0.1752, 0.8361, 0.6318], ["Zn", 0.0307, 0.4978, 0.7147], ["O", 0.1729, 0.2324, 0.6776], ["O", 0.6438, 0.3115, 0.6271], ["Dy", 0.178, 0.1871, 0.8509], ["Dy", 0.8101, 0.5414, 0.8733], ["O", 0.8422, 0.6481, 0.9622], ["O", 0.7083, 0.8798, 0.8028], ["Dy", 0.0111, 0.6548, 0.6576], ["Zn", 0.6974, 0.1155, 0.804], ["O", 0.9898, 0.8377, 0.6803], ["Zn", 0.3373, 0.8861, 0.6547], ["O", 0.6615, 0.729, 0.7493], ["O", 0.9952, 0.483, 0.63], ["O", 0.0214, 0.3152, 0.7102], ["Zn", 0.5582, 0.1948, 0.9457], ["O", 0.5297, 0.352, 0.6745], ["O", 0.5002, 0.5114, 0.9593], ["O", 0.1567, 0.5205, 0.9125], ["O", 0.6746, 0.1669, 0.6883], ["O", 0.1992, 0.6563, 0.7358], ["Dy", 0.6858, 0.4398, 0.7078], ["Zn", 0.1456, 0.5646, 0.7716], ["Zn", 0.366, 0.1992, 0.7544], ["Zn", 0.8296, 0.4838, 0.9417], ["O", 0.4777, 0.6024, 0.8072], ["O", 0.9787, 0.522, 0.8466], ["O", 0.5174, 0.0031, 0.9597], ["Zn", 0.9995, 0.3654, 0.8266], ["Dy", 0.6821, 0.6588, 0.7944], ["O", 0.4343, 0.8457, 0.6842], ["Zn", 0.2023, 0.3204, 0.7145], ["O", 0.5097, 0.9785, 0.8032]]}, "structure_after_r2scan": {"lattice_angstrom": [[9.567, 5.524, 0.0], [-9.567, 5.524, 0.0], [0.0, 0.0, 47.458]], "sites_fractional": [["Ga", 0.9942, 0.4975, 0.592], ["Ga", 0.1655, 0.8387, 0.5926], ["Ga", 0.9931, 0.9995, 0.5922], ["Ga", 0.1666, 0.3395, 0.5917], ["Ga", 0.3303, 0.6672, 0.5843], ["Ga", 0.3279, 0.1739, 0.5921], ["Ga", 0.5044, 0.5086, 0.5909], ["Ga", 0.6629, 0.8389, 0.592], ["Ga", 0.4957, 0.0056, 0.5928], ["Ga", 0.6608, 0.3313, 0.5892], ["Ga", 0.8325, 0.6676, 0.5903], ["Ga", 0.8311, 0.1702, 0.595], ["N", 0.1628, 0.6687, 0.5784], ["N", 0.3303, 0.0058, 0.5786], ["N", 0.1599, 0.169, 0.5783], ["N", 0.335, 0.5032, 0.5768], ["N", 0.4954, 0.8379, 0.5779], ["N", 0.4956, 0.3373, 0.5772], ["N", 0.6691, 0.6754, 0.5773], ["N", 0.8297, 0.0055, 0.5786], ["N", 0.6654, 0.1652, 0.5782], ["N", 0.8298, 0.4994, 0.5772], ["N", 0.9997, 0.8351, 0.5779], ["N", 0.9968, 0.333, 0.5784], ["Ga", 0.1641, 0.667, 0.5363], ["Ga", 0.3331, 0.0011, 0.5373], ["Ga", 0.1655, 0.1666, 0.5372], ["Ga", 0.3336, 0.4985, 0.5356], ["Ga", 0.5015, 0.8359, 0.5362], ["Ga", 0.4989, 0.3334, 0.5365], ["Ga", 0.6674, 0.6681, 0.5366], ["Ga", 0.8335, 0.0018, 0.5375], ["Ga", 0.6675, 0.166, 0.5371], ["Ga", 0.8329, 0.5, 0.5364], ["Ga", 0.0001, 0.834, 0.5369], ["Ga", 0.9987, 0.3321, 0.5373], ["N", 0.0, 0.5, 0.523], ["N", 0.1667, 0.8333, 0.523], ["N", 0.0, 0.0, 0.523], ["N", 0.1667, 0.3333, 0.523], ["N", 0.3333, 0.6667, 0.523], ["N", 0.3333, 0.1667, 0.523], ["N", 0.5, 0.5, 0.523], ["N", 0.6667, 0.8333, 0.523], ["N", 0.5, 0.0, 0.523], ["N", 0.6667, 0.3333, 0.523], ["N", 0.8333, 0.6667, 0.523], ["N", 0.8333, 0.1667, 0.523], ["Ga", 0.0, 0.5, 0.4818], ["Ga", 0.1667, 0.8333, 0.4818], ["Ga", 0.0, 0.0, 0.4818], ["Ga", 0.1667, 0.3333, 0.4818], ["Ga", 0.3333, 0.6667, 0.4818], ["Ga", 0.3333, 0.1667, 0.4818], ["Ga", 0.5, 0.5, 0.4818], ["Ga", 0.6667, 0.8333, 0.4818], ["Ga", 0.5, 0.0, 0.4818], ["Ga", 0.6667, 0.3333, 0.4818], ["Ga", 0.8333, 0.6667, 0.4818], ["Ga", 0.8333, 0.1667, 0.4818], ["N", 0.1667, 0.6667, 0.4683], ["N", 0.3333, 1.0, 0.4683], ["N", 0.1667, 0.1667, 0.4683], ["N", 0.3333, 0.5, 0.4683], ["N", 0.5, 0.8333, 0.4683], ["N", 0.5, 0.3333, 0.4683], ["N", 0.6667, 0.6667, 0.4683], ["N", 0.8333, 1.0, 0.4683], ["N", 0.6667, 0.1667, 0.4683], ["N", 0.8333, 0.5, 0.4683], ["N", 0.0, 0.8333, 0.4683], ["N", 1.0, 0.3333, 0.4683], ["Ga", 0.1667, 0.6667, 0.427], ["Ga", 0.3333, 1.0, 0.427], ["Ga", 0.1667, 0.1667, 0.427], ["Ga", 0.3333, 0.5, 0.427], ["Ga", 0.5, 0.8333, 0.427], ["Ga", 0.5, 0.3333, 0.427], ["Ga", 0.6667, 0.6667, 0.427], ["Ga", 0.8333, 1.0, 0.427], ["Ga", 0.6667, 0.1667, 0.427], ["Ga", 0.8333, 0.5, 0.427], ["Ga", 0.0, 0.8333, 0.427], ["Ga", 1.0, 0.3333, 0.427], ["N", 0.0, 0.5, 0.4135], ["N", 0.1667, 0.8333, 0.4135], ["N", 0.0, 0.0, 0.4135], ["N", 0.1667, 0.3333, 0.4135], ["N", 0.3333, 0.6667, 0.4135], ["N", 0.3333, 0.1667, 0.4135], ["N", 0.5, 0.5, 0.4135], ["N", 0.6667, 0.8333, 0.4135], ["N", 0.5, 0.0, 0.4135], ["N", 0.6667, 0.3333, 0.4135], ["N", 0.8333, 0.6667, 0.4135], ["N", 0.8333, 0.1667, 0.4135], ["Ga", 0.0, 0.5, 0.3723], ["Ga", 0.1667, 0.8333, 0.3723], ["Ga", 0.0, 0.0, 0.3723], ["Ga", 0.1667, 0.3333, 0.3723], ["Ga", 0.3333, 0.6667, 0.3723], ["Ga", 0.3333, 0.1667, 0.3723], ["Ga", 0.5, 0.5, 0.3723], ["Ga", 0.6667, 0.8333, 0.3723], ["Ga", 0.5, 0.0, 0.3723], ["Ga", 0.6667, 0.3333, 0.3723], ["Ga", 0.8333, 0.6667, 0.3723], ["Ga", 0.8333, 0.1667, 0.3723], ["N", 0.1667, 0.6667, 0.3588], ["N", 0.3333, 1.0, 0.3588], ["N", 0.1667, 0.1667, 0.3588], ["N", 0.3333, 0.5, 0.3588], ["N", 0.5, 0.8333, 0.3588], ["N", 0.5, 0.3333, 0.3588], ["N", 0.6667, 0.6667, 0.3588], ["N", 0.8333, 1.0, 0.3588], ["N", 0.6667, 0.1667, 0.3588], ["N", 0.8333, 0.5, 0.3588], ["N", 0.0, 0.8333, 0.3588], ["N", 1.0, 0.3333, 0.3588], ["H", 0.3333, 1.0, 0.3373], ["H", 0.1667, 0.1667, 0.3373], ["H", 0.3333, 0.5, 0.3373], ["H", 0.5, 0.8333, 0.3373], ["H", 0.6667, 0.6667, 0.3373], ["H", 0.6667, 0.1667, 0.3373], ["H", 0.8333, 0.5, 0.3373], ["H", 0.0, 0.8333, 0.3373], ["H", 1.0, 0.3333, 0.3373], ["Ga", 0.9999, 0.4942, 0.0019], ["Ga", 0.1664, 0.8258, 0.0002], ["Ga", 0.9995, 0.9965, 0.9987], ["Ga", 0.1682, 0.3333, 0.9973], ["Ga", 0.3374, 0.6646, 0.9992], ["Ga", 0.3393, 0.1623, 0.9988], ["Ga", 0.5001, 0.4972, 0.9981], ["Ga", 0.6749, 0.8299, 0.0009], ["Ga", 0.5054, 0.9983, 0.9996], ["Ga", 0.6693, 0.3328, 0.0021], ["Ga", 0.8346, 0.6621, 0.0015], ["Ga", 0.8366, 0.1647, 0.0006], ["N", 0.169, 0.6626, 0.0137], ["N", 0.3351, 0.9941, 0.0126], ["N", 0.1711, 0.1659, 0.0112], ["N", 0.3338, 0.4965, 0.0127], ["N", 0.5051, 0.8316, 0.0127], ["N", 0.4993, 0.3308, 0.0132], ["N", 0.6669, 0.6598, 0.0139], ["N", 0.8384, 0.9995, 0.0143], ["N", 0.6684, 0.1644, 0.0139], ["N", 0.8363, 0.498, 0.0149], ["N", 0.0025, 0.8313, 0.0132], ["N", 0.0042, 0.33, 0.0137], ["Ga", 0.1674, 0.6663, 0.0547], ["Ga", 0.3337, 0.9995, 0.0543], ["Ga", 0.1673, 0.1672, 0.0534], ["Ga", 0.3331, 0.4991, 0.0539], ["Ga", 0.5006, 0.8331, 0.0542], ["Ga", 0.4993, 0.3335, 0.0544], ["Ga", 0.666, 0.6652, 0.0547], ["Ga", 0.8344, 0.0001, 0.0548], ["Ga", 0.6669, 0.1661, 0.0548], ["Ga", 0.8338, 0.5, 0.0555], ["Ga", 0.0004, 0.8337, 0.0545], ["Ga", 0.0012, 0.3326, 0.0547], ["N", 0.0, 0.5, 0.0682], ["N", 0.1667, 0.8333, 0.0682], ["N", 0.0, 0.0, 0.0682], ["N", 0.1667, 0.3333, 0.0682], ["N", 0.3333, 0.6667, 0.0682], ["N", 0.3333, 0.1667, 0.0682], ["N", 0.5, 0.5, 0.0682], ["N", 0.6667, 0.8333, 0.0682], ["N", 0.5, 0.0, 0.0682], ["N", 0.6667, 0.3333, 0.0682], ["N", 0.8333, 0.6667, 0.0682], ["N", 0.8333, 0.1667, 0.0682], ["Ga", 0.0, 0.5, 0.1095], ["Ga", 0.1667, 0.8333, 0.1095], ["Ga", 0.0, 0.0, 0.1095], ["Ga", 0.1667, 0.3333, 0.1095], ["Ga", 0.3333, 0.6667, 0.1095], ["Ga", 0.3333, 0.1667, 0.1095], ["Ga", 0.5, 0.5, 0.1095], ["Ga", 0.6667, 0.8333, 0.1095], ["Ga", 0.5, 0.0, 0.1095], ["Ga", 0.6667, 0.3333, 0.1095], ["Ga", 0.8333, 0.6667, 0.1095], ["Ga", 0.8333, 0.1667, 0.1095], ["N", 0.1667, 0.6667, 0.1229], ["N", 0.3333, 1.0, 0.1229], ["N", 0.1667, 0.1667, 0.1229], ["N", 0.3333, 0.5, 0.1229], ["N", 0.5, 0.8333, 0.1229], ["N", 0.5, 0.3333, 0.1229], ["N", 0.6667, 0.6667, 0.1229], ["N", 0.8333, 1.0, 0.1229], ["N", 0.6667, 0.1667, 0.1229], ["N", 0.8333, 0.5, 0.1229], ["N", 0.0, 0.8333, 0.1229], ["N", 1.0, 0.3333, 0.1229], ["Ga", 0.1667, 0.6667, 0.1642], ["Ga", 0.3333, 1.0, 0.1642], ["Ga", 0.1667, 0.1667, 0.1642], ["Ga", 0.3333, 0.5, 0.1642], ["Ga", 0.5, 0.8333, 0.1642], ["Ga", 0.5, 0.3333, 0.1642], ["Ga", 0.6667, 0.6667, 0.1642], ["Ga", 0.8333, 1.0, 0.1642], ["Ga", 0.6667, 0.1667, 0.1642], ["Ga", 0.8333, 0.5, 0.1642], ["Ga", 0.0, 0.8333, 0.1642], ["Ga", 1.0, 0.3333, 0.1642], ["N", 0.0, 0.5, 0.1777], ["N", 0.1667, 0.8333, 0.1777], ["N", 0.0, 0.0, 0.1777], ["N", 0.1667, 0.3333, 0.1777], ["N", 0.3333, 0.6667, 0.1777], ["N", 0.3333, 0.1667, 0.1777], ["N", 0.5, 0.5, 0.1777], ["N", 0.6667, 0.8333, 0.1777], ["N", 0.5, 0.0, 0.1777], ["N", 0.6667, 0.3333, 0.1777], ["N", 0.8333, 0.6667, 0.1777], ["N", 0.8333, 0.1667, 0.1777], ["Ga", 0.0, 0.5, 0.2189], ["Ga", 0.1667, 0.8333, 0.2189], ["Ga", 0.0, 0.0, 0.2189], ["Ga", 0.1667, 0.3333, 0.2189], ["Ga", 0.3333, 0.6667, 0.2189], ["Ga", 0.3333, 0.1667, 0.2189], ["Ga", 0.5, 0.5, 0.2189], ["Ga", 0.6667, 0.8333, 0.2189], ["Ga", 0.5, 0.0, 0.2189], ["Ga", 0.6667, 0.3333, 0.2189], ["Ga", 0.8333, 0.6667, 0.2189], ["Ga", 0.8333, 0.1667, 0.2189], ["N", 0.1667, 0.6667, 0.2324], ["N", 0.3333, 1.0, 0.2324], ["N", 0.1667, 0.1667, 0.2324], ["N", 0.3333, 0.5, 0.2324], ["N", 0.5, 0.8333, 0.2324], ["N", 0.5, 0.3333, 0.2324], ["N", 0.6667, 0.6667, 0.2324], ["N", 0.8333, 1.0, 0.2324], ["N", 0.6667, 0.1667, 0.2324], ["N", 0.8333, 0.5, 0.2324], ["N", 0.0, 0.8333, 0.2324], ["N", 1.0, 0.3333, 0.2324], ["H", 0.3333, 1.0, 0.2539], ["H", 0.1667, 0.1667, 0.2539], ["H", 0.3333, 0.5, 0.2539], ["H", 0.5, 0.8333, 0.2539], ["H", 0.6667, 0.6667, 0.2539], ["H", 0.6667, 0.1667, 0.2539], ["H", 0.8333, 0.5, 0.2539], ["H", 0.0, 0.8333, 0.2539], ["H", 1.0, 0.3333, 0.2539], ["Zn", 0.5302, 0.6392, 0.715], ["O", 0.6508, 0.3367, 0.8555], ["O", 0.2812, 0.3067, 0.9015], ["Zn", 0.6243, 0.2878, 0.7715], ["Zn", 0.2938, 0.9371, 0.868], ["O", 0.3226, 0.8224, 0.8943], ["O", 0.5496, 0.744, 0.9179], ["O", 0.8378, 0.1605, 0.9623], ["O", 0.4452, 0.2286, 0.7924], ["O", 0.3285, 0.6606, 0.9607], ["Zn", 0.5587, 0.3664, 0.8213], ["Dy", 0.1365, 0.0391, 0.661], ["O", 0.5822, 0.998, 0.7379], ["O", 0.8034, 0.135, 0.9063], ["Dy", 0.6959, 0.1625, 0.8719], ["O", 0.1621, 0.416, 0.8479], ["Dy", 0.4245, 0.0242, 0.7192], ["O", 0.7677, 0.238, 0.7729], ["Dy", 0.8486, 0.8562, 0.7202], ["O", 0.158, 0.8011, 0.96], ["O", 0.1946, 0.3892, 0.6291], ["O", 0.8719, 0.05, 0.7457], ["O", 0.9936, 0.0508, 0.8736], ["Dy", 0.6302, 0.9845, 0.6634], ["O", 0.0505, 0.1123, 0.8152], ["Dy", 0.6797, 0.659, 0.9342], ["O", 0.836, 0.4425, 0.7338], ["Zn", 0.1045, 0.807, 0.7556], ["O", 0.6339, 0.9418, 0.8592], ["O", 0.6765, 0.3505, 0.9639], ["Dy", 0.3223, 0.014, 0.8078], ["O", 0.2993, 0.0934, 0.8517], ["Dy", 0.0341, 0.3537, 0.6589], ["O", 0.8418, 0.1946, 0.8363], ["Zn", 0.9638, 0.6817, 0.8218], ["Dy", 0.4838, 0.8215, 0.8241], ["O", 0.8482, 0.7652, 0.8275], ["O", 0.1165, 0.5752, 0.6798], ["O", 0.2085, 0.2515, 0.7487], ["Dy", 0.0333, 0.1966, 0.7756], ["O", 0.0437, 0.6652, 0.7874], ["O", 0.906, 0.7533, 0.7536], ["O", 0.7644, 0.933, 0.6865], ["Dy", 0.3312, 0.9416, 0.9313], ["O", 0.6147, 0.4927, 0.9015], ["O", 0.809, 0.4692, 0.6737], ["Zn", 0.6693, 0.9245, 0.7597], ["O", 0.8492, 0.4173, 0.9085], ["O", 0.5081, 0.1336, 0.9049], ["O", 0.687, 0.6435, 0.6955], ["Dy", 0.7867, 0.1917, 0.7281], ["O", 0.4117, 0.3728, 0.8436], ["Dy", 0.7851, 0.8014, 0.6542], ["O", 0.1665, 0.3332, 0.9569], ["O", 0.1739, 0.9786, 0.9117], ["Zn", 0.002, 0.9083, 0.8904], ["O", 0.2738, 0.9837, 0.7581], ["Zn", 0.7517, 0.2938, 0.6544], ["Zn", 0.5025, 0.8058, 0.8858], ["Dy", 0.962, 0.3175, 0.93], ["O", 0.0759, 0.4006, 0.7894], ["O", 0.6502, 0.854, 0.63], ["Zn", 0.4606, 0.1758, 0.6514], ["O", 0.7137, 0.8356, 0.9635], ["Zn", 0.8625, 0.561, 0.766], ["Zn", 0.2901, 0.6672, 0.7016], ["Dy", 0.3581, 0.4016, 0.6589], ["O", 0.8277, 0.6527, 0.6293], ["O", 0.3545, 0.1457, 0.959], ["O", 0.6907, 0.4886, 0.7895], ["O", 0.31, 0.189, 0.6305], ["Dy", 0.1904, 0.1589, 0.9372], ["O", 0.3499, 0.5217, 0.7001], ["Dy", 0.1853, 0.6125, 0.8681], ["Zn", 0.6592, 0.4829, 0.6449], ["Zn", 0.0017, 0.8222, 0.9442], ["O", 0.8914, 0.7333, 0.9068], ["O", 0.9889, 0.4797, 0.9629], ["O", 0.4863, 0.0124, 0.6317], ["Zn", 0.1547, 0.629, 0.9455], ["O", 0.9688, 0.9721, 0.6302], ["Zn", 0.3703, 0.5136, 0.833], ["Dy", 0.6827, 0.9783, 0.9388], ["O", 0.5232, 0.533, 0.6291], ["Dy", 0.8515, 0.9738, 0.8377], ["O", 0.269, 0.8138, 0.8349], ["O", 0.0165, 0.9906, 0.9601], ["Dy", 0.3453, 0.5176, 0.9294], ["O", 0.321, 0.0352, 0.6794], ["O", 0.5176, 0.2484, 0.7349], ["O", 0.8321, 0.1878, 0.6356], ["Dy", 0.4645, 0.2958, 0.883], ["O", 0.3975, 0.6627, 0.8589], ["O", 0.1624, 0.8345, 0.6319], ["Zn", 0.0125, 0.5074, 0.7154], ["O", 0.1554, 0.2343, 0.6774], ["O", 0.6317, 0.3111, 0.6272], ["Dy", 0.1782, 0.2224, 0.8532], ["Dy", 0.806, 0.5335, 0.8787], ["O", 0.8429, 0.6552, 0.9623], ["O", 0.7057, 0.9182, 0.8001], ["Dy", 0.9969, 0.6575, 0.6579], ["Zn", 0.7112, 0.1219, 0.8045], ["O", 0.9761, 0.8403, 0.6824], ["Zn", 0.3225, 0.8858, 0.6555], ["O", 0.6421, 0.7427, 0.7462], ["O", 0.9886, 0.4905, 0.6299], ["O", 0.002, 0.324, 0.7093], ["Zn", 0.5546, 0.2062, 0.9425], ["O", 0.5101, 0.3482, 0.674], ["O", 0.4964, 0.5097, 0.9594], ["O", 0.1572, 0.5231, 0.9118], ["O", 0.6601, 0.1714, 0.6885], ["O", 0.1765, 0.6672, 0.7368], ["Dy", 0.6637, 0.4343, 0.7071], ["Zn", 0.1307, 0.5632, 0.7707], ["Zn", 0.3462, 0.2052, 0.7563], ["Zn", 0.8345, 0.4922, 0.9447], ["O", 0.4889, 0.6393, 0.8044], ["O", 0.975, 0.5502, 0.8477], ["O", 0.5191, 0.0086, 0.9597], ["Zn", 0.9932, 0.3835, 0.8268], ["Dy", 0.6931, 0.6936, 0.7894], ["O", 0.4192, 0.8476, 0.6856], ["Zn", 0.1771, 0.3203, 0.7144], ["O", 0.5166, 0.0285, 0.8125]]}, "definitions": "The barrier for holes is the channel's valence edge less the insulator's, and that for electrons is the insulator's conduction edge less the channel's. By our own rule, the glass's valence edge passes over one filled level for every 20 anions, which in oxides usually puts it 0.2 to 0.7 eV under the highest, and with nitrogen can put it further. Its conduction edge passes over up to as many empty levels that are spread over fewer than ten atoms.", "run_times": ["r²SCAN and HSE06 on the channel's crystal in our DFT code (4 atoms): 11 s on 16 vCPUs (Intel Xeon).", "melt, quench and vibrations of the glass with PET-MAD, 6 runs (117 atoms): 1,708 to 1,811 s each on 4 vCPUs (AMD EPYC).", "r²SCAN relaxation of the glass in our DFT code, 6 runs (117 atoms): 115 to 1,409 s each on 16 vCPUs (AMD EPYC).", "levels of the glass in our DFT code, once with HSE06 and twice with dielectric-dependent PBE0, 6 runs (117 atoms): 348 to 911 s each on 16 vCPUs (AMD EPYC, Intel Xeon).", "melt and quench of the insulator on the channel with PET-MAD, 10 runs (294 atoms): 773 to 1,813 s each on 16 vCPUs (AMD EPYC, Intel Xeon).", "r²SCAN relaxation of the stack in our DFT code, 10 runs (384 atoms): 349 to 918 s each on 16 vCPUs (AMD EPYC)."]}